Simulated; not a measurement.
{"formula": "Na2Ni(CN)4·3H2O", "space_group": "P-1", "property": "refractive index and optical absorption", "method": {"name": "r²SCAN+rVV10 by independent particles, moved to HSE06's gap, without excitons, local fields, phonons or spin–orbit coupling", "program": "dft"}, "notes": ["The onsets share the error of HSE06's gap. In our tests on eight compounds of Cr, Fe, Co or Ni without moments, HSE06's gap was always wider than the measured one, by 0.5 to 2.3 eV, about as much as it lay above plain r²SCAN's.", "The remaining notes are on the crystal's structure and ground state.", "The gap in r²SCAN+rVV10 is typically 20 to 30% too narrow, by our tests."], "caution": "Some of these results are doubtful; see the notes after them.", "structure": {"cell": {"a": 7.03, "b": 8.769, "c": 15.044, "alpha": 89.44, "beta": 87.59, "gamma": 83.23}, "sites": [["Na", "1a", 0, 0, 0], ["Na", "1g", 0, 0.5, 0.5], ["Na", "2i", 0.2362, 0.0691, 0.1942], ["Na", "2i", 0.3171, 0.4227, 0.311], ["Na", "2i", 0.4544, 0.2571, 0.7564], ["Ni", "2i", 0.2464, 0.511, 0.9877], ["Ni", "2i", 0.2483, 0.9902, 0.5165], ["C", "2i", 0.1929, 0.465, 0.8734], ["C", "2i", 0.2137, 0.316, 0.0241], ["C", "2i", 0.2202, 0.7932, 0.5502], ["C", "2i", 0.2384, 0.0437, 0.634], ["C", "2i", 0.2744, 0.1876, 0.4824], ["C", "2i", 0.2631, 0.9343, 0.3996], ["C", "2i", 0.2781, 0.7093, 0.9565], ["C", "2i", 0.3009, 0.5531, 0.1018], ["O", "2i", 0.033, 0.8896, 0.1438], ["O", "2i", 0.0544, 0.6108, 0.3564], ["O", "2i", 0.0567, 0.2796, 0.2648], ["O", "2i", 0.4619, 0.4194, 0.6312], ["O", "2i", 0.4992, 0.2111, 0.2393], ["O", "2i", 0.4961, 0.9077, 0.1196], ["N", "2i", 0.16, 0.4358, 0.8006], ["N", "2i", 0.1923, 0.1936, 0.0499], ["N", "2i", 0.2005, 0.6686, 0.5732], ["N", "2i", 0.2369, 0.0717, 0.7095], ["N", "2i", 0.2869, 0.3132, 0.4594], ["N", "2i", 0.2993, 0.8364, 0.9394], ["N", "2i", 0.2767, 0.8968, 0.3253], ["N", "2i", 0.3331, 0.582, 0.1746], ["H", "2i", 0.0165, 0.6435, 0.7709], ["H", "2i", 0.0222, 0.7244, 0.6809], ["H", "2i", 0.0334, 0.3928, 0.6918], ["H", "2i", 0.0735, 0.1024, 0.812], ["H", "2i", 0.095, 0.7859, 0.1508], ["H", "2i", 0.1025, 0.7095, 0.3495], ["H", "2i", 0.3567, 0.497, 0.6161], ["H", "2i", 0.4168, 0.0197, 0.9012], ["H", "2i", 0.4145, 0.8671, 0.7322], ["H", "2i", 0.4356, 0.7729, 0.8175], ["H", "2i", 0.4554, 0.8652, 0.0654], ["H", "2i", 0.5074, 0.6337, 0.4244]], "relaxed_in": "r²SCAN+rVV10", "starting_structure": "a measured one from the Crystallography Open Database"}, "values": {"refractive_index_at_long_wavelengths": 1.62, "electronic_permittivity": 2.63, "refractive_index_at_589_nm": 1.65, "refractive_index_at_589_nm_by_polarisation": {"nearly perpendicular to the bc plane": 1.52, "at 39° from b": 1.7, "at 38° from c": 1.72}, "birefringence_at_long_wavelengths": 0.19, "birefringence_at_589_nm": 0.191, "abbe_number": 31, "onset_of_direct_absorption_at_1_per_μm_eV": 4.04, "onset_above_band_gap_eV": 0.07, "onset_of_direct_absorption_at_10_per_μm_eV": 4.11, "direct_absorption_at_589_nm_per_μm": 0, "efficiency_of_an_ideal_solar_cell_0.5_μm_thick_by_direct_absorption_percent": 0.0}, "ground_state": {"method": "r²SCAN+rVV10", "program": "dft", "energy_above_hull_meV_per_atom": 172, "magnetic_order": "none"}, "notes_on_the_results": {"notes": ["The shift to HSE06's gap, of 1.70 eV, is probably set by d or f levels. It would then be false for the other transitions, and this spectrum far from the real one.", "Every transition is moved up by 1.70 eV, which makes the least direct gap 3.97 eV, as in HSE06. That is also its band gap.", "The transition across r²SCAN+rVV10's least direct gap, at Γ, is forbidden or nearly so: its Kane energy 2|p|²/m is under 0.01 eV. No transition at that point up to 3.0 eV higher has a mean Kane energy of 1 eV.", "Some polarisation reaches 1 per μm at 4.03 eV, and at 5.02 eV all of them do, a spread of 1.00 eV. The first polarisation lies nearly perpendicular to the bc plane and the last at 9° from c, 79° apart.", "Up to 11 eV, the mean ε₂, smoothed by 0.1 eV, has 6 peaks, of which the lowest in energy and the most prominent are 0.79 at 4.3 eV, 2.8 at 7.8 eV, 5.4 at 9.1 eV and 3.2 at 10.3 eV.", "If this gap lies between the filled and the empty d levels of Ni, HSE06 may overstate it, since in pyrite it sets such levels over 1 eV farther apart than GW does (Zhang and Jiang, 2021, Front. Chem. 9, 747972). The onsets would then be too high, and the index too low.", "The remaining notes are on the crystal's structure and ground state.", "Its volume ends 7% smaller than in the measured structure from which it began."], "on_the_method": {"known_error": "In our test on pyrite, in which so large a shift was set by d levels, this method put the edge of absorption over 1 eV too high."}}, "run_times": {"this_property": ["HSE06 single point with band energies (80 atoms, 6 k-points, bands at 6 k-points): 45 s on 32 vCPUs (AMD EPYC).", "r²SCAN+rVV10 single point with independent-particle optics (80 atoms, 24 k-points, 12-point k-mesh for the optics, 422 bands, k·p interpolation between the k-points): 79 s on 16 vCPUs (AMD EPYC).", "r²SCAN+rVV10 single point with independent-particle optics (80 atoms, 24 k-points, 1 k-point for the optics, 127 empty bands): 75 s on 16 vCPUs (AMD EPYC).", "Together these used 65 vCPU-minutes."]}}